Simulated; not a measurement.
{"formula": "BiRhO3", "space_group": "Pnma", "property": "elastic stiffness", "method": {"name": "r²SCAN, from the stresses under strains of about 1% with the atoms relaxed, at 0 K", "program": "dft", "known_error": "In our tests of r²SCAN on semiconductors and insulators without moments, the bulk modulus was typically 6% from the measured one (167 crystals), and the shear modulus 4%, mostly too high (57)."}, "notes": ["The constants are the independent ones, in Voigt's notation, with x along a and y in the plane of a and b.", "The first three moduli are a polycrystal's, as Hill's means of Reuss's and Voigt's bounds, and they give the sound speeds and the Debye temperature. The hydrostatic bulk modulus is a single crystal's, in the limit of zero pressure. The minimum conductivity is Cahill's estimate of what vibrations alone would carry in the same solid fully disordered, at high temperature, and isn't the crystal's.", "An elastically stable crystal can still have unstable vibrations.", "The values leave out spin–orbit coupling.", "The remaining notes are on the crystal's structure and ground state.", "A real form can lie above another if it is made at high pressure or temperature. DFT can also misrank two forms, as r²SCAN puts rutile above anatase, and hcp Co above bcc."], "caution": "The crystal's structure or ground state is in some doubt; see the notes after the results.", "structure": {"cell": {"a": 5.853, "b": 7.756, "c": 5.361}, "sites": [["Bi", "4c", 0.0632, 0.25, 0.4846], ["Rh", "4a", 0, 0, 0], ["O", "4c", 0.4589, 0.25, 0.618], ["O", "8d", 0.1865, 0.5428, 0.6723]], "relaxed_in": "r²SCAN", "starting_structure": "a calculated one from the Materials Project"}, "values": {"bulk_modulus_GPa": 194, "shear_modulus_GPa": 67.7, "young_modulus_GPa": 182, "poisson_ratio": 0.34, "elastically_stable": true, "elastic_constants_GPa": {"C11": 296, "C12": 152, "C13": 172, "C22": 328, "C23": 121, "C33": 249, "C44": 44.5, "C55": 91.0, "C66": 76.3}, "density_g_per_cm3": 9.82, "hydrostatic_bulk_modulus_GPa": 192, "bulk_modulus_bounds_GPa": [192, 196], "shear_modulus_bounds_GPa": [64.4, 71.0], "universal_anisotropy_index": 0.53, "bulk_over_shear_modulus": 2.87, "young_moduli_along_x_y_z_GPa": [160, 243, 145], "linear_compressibilities_along_x_y_z_per_TPa": [1.12, 1.63, 2.45], "longitudinal_sound_speed_km_per_s": 5.38, "transverse_sound_speed_km_per_s": 2.63, "mean_sound_speed_km_per_s": 2.95, "debye_temperature_K": 382, "minimum_lattice_thermal_conductivity_W_per_m_K": 1.1}, "ground_state": {"method": "r²SCAN", "program": "dft", "energy_above_hull_meV_per_atom": 26, "magnetic_order": "none"}, "notes_on_the_results": {"notes": ["The remaining notes are on the crystal's structure and ground state.", "Another structure of this formula, one built by analogy with a form of CaRhO₃, in space group Cmcm, lies 25 meV per atom below the crystal.", "In our tests on compounds of Rh, Ir, Pd, Pt or Au with oxygen or a halogen, so narrow a gap in r²SCAN was typically 45 to 65% narrower than HSE06's, which may itself be too wide."]}, "run_times": {"this_property": ["r²SCAN relaxation in a fixed cell for the elastic constants, 7 runs (20 atoms, 240 k-points): from 12 s (1 step) to 44 s (5 steps) on 16 vCPUs (AMD EPYC), summing to 4.2 min.", "r²SCAN single point for the elastic constants (20 atoms, 240 k-points): 11 s on 16 vCPUs (AMD EPYC).", "Together these used 70 vCPU-minutes."]}}